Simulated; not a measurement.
{"formula": "La2FeSi", "space_group": "R3m", "property": "altermagnetism and spin splitting", "method": {"name": "r²SCAN+rVV10", "program": "dft", "known_error": "Its classing of a given order agreed with a second analysis for all 137 antiferromagnets in our tests, so it is as sure as the calculated order and structure."}, "notes": ["The remaining notes are on the crystal's structure and ground state.", "r²SCAN puts the magnetic metals Cr, Fe and Co too low in energy beside many of their compounds, so one that has been made can seem unstable, most of all where that element is among its competing phases.", "r²SCAN+rVV10 can give a metal moments that are too large, or that the real one lacks, and can choose the wrong order."], "structure": {"cell": {"a": 4.127, "c": 22.972}, "sites": [["La", "3a", 0, 0, 0], ["La", "3a", 0, 0, 0.1748], ["Fe", "3a", 0, 0, 0.4195], ["Si", "3a", 0, 0, 0.7553]], "relaxed_in": "r²SCAN+rVV10", "starting_structure": "a calculated one from the Alexandria database"}, "values": {"is_altermagnet": false, "largest_spin_moment_within_a_sphere_μB": 2.4}, "ground_state": {"method": "r²SCAN+rVV10", "program": "dft", "energy_above_hull_meV_per_atom": 169, "magnetic_order": "antiferromagnetic"}, "notes_on_the_results": {"notes": ["In the calculated order, spins are parallel out to 7.15 Å, and opposed in all of the Fe–Fe pairs at 8.02 Å and in none at 8.25 Å. The real crystal's pattern can be another.", "It isn't an altermagnet, since a translation takes one spin's atoms to the other's, which makes the two spins' bands the same at every k-point. None of the orders that were searched is one."]}}